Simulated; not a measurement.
{"formula": "SiB3", "space_group": "Imma", "property": "spin–orbit splittings at the band edges", "method": {"name": "r²SCAN with spin–orbit coupling", "program": "dft", "known_error": "In our tests on 11 semiconductors with no atom heavier than tellurium, r²SCAN's split-off energies were typically 5% under the measured ones (in Carrier and Wei, arXiv:cond-mat/0403409), while its gaps are usually too narrow, and its spin splittings have had only one test against measurement (Sakano et al., arXiv:1205.3005)."}, "notes": ["The bands, and so the gap, were made self-consistent with spin–orbit coupling, with no atom moved.", "The crystal has an inversion, which with time reversal keeps every level twofold, so no band's spins are split.", "Coordinates of k are in the reciprocal axes of the conventional cell.", "The remaining notes are on the crystal's structure and ground state.", "The gap in r²SCAN is typically 20 to 30% too narrow, by our tests."], "structure": {"cell": {"a": 8.364, "b": 12.555, "c": 6.205}, "sites": [["Si", "8h", 0, 0.1546, 0.0025], ["Si", "8i", 0.2315, 0.25, 0.5637], ["B", "8h", 0, 0.0691, 0.7287], ["B", "8h", 0, 0.0744, 0.2764], ["B", "16j", 0.1107, 0.1126, 0.5027], ["B", "16j", 0.1749, 0.0016, 0.3447]], "relaxed_in": "r²SCAN", "starting_structure": "a calculated one from the Materials Project"}, "values": {"r²SCAN_gap_without_the_coupling_eV": 1.54, "r²SCAN_gap_with_the_coupling_eV": 1.54, "valence_top_at": "Γ", "conduction_bottom_at": "near k = (0, 0.43, 0)", "valence_spin_splitting_meV": 0, "valence_spin_splitting_coefficient_α_eV_Å": 0, "conduction_spin_splitting_meV": 0, "conduction_spin_splitting_coefficient_α_eV_Å": 0}, "measured": ["Measured: band gap 2.0 eV (diffuse reflectance)."], "ground_state": {"method": "r²SCAN", "program": "dft", "energy_above_hull_meV_per_atom": 0, "magnetic_order": "none"}, "notes_on_the_results": {"notes": ["Without the coupling, neither edge is a threefold level that lies clear of the other bands, so no split-off energy is given."]}, "run_times": {"this_property": ["r²SCAN+SOC single point with band energies (32 atoms, 32 k-points, with a search for the band edges): 3.5 min on 16 vCPUs (AMD EPYC)."]}}